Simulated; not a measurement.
{"material": "amorphous SiO₂/largely crystalline HfO₂ with an oxide layer of 50% Ag and 50% Ge", "family": "dipole layers between amorphous silica and largely crystalline hafnia", "design": {"dopant": "Ag", "codopant": "Ge", "share": 50}, "added_cations_1e14_per_cm2": {"Ag": 3.63, "Ge": 3.63}, "method": "Learned potentials made this structure. NEP89 quenched the two films, and PET-MAD relaxed them, and then, with every mass set to 25 u, melted the middle of the stack at 5000 K, held it at 3200 K for 4.5 ps, cooled it to 1400 K in 9 ps and then to 100 K, and relaxed it. r²SCAN at 500 eV (PAW, Γ point, dipole correction) then relaxed it for up to 12 steps, towards 0.12 eV/Å. Atoms tagged 0 stayed where the potentials put them, and those tagged 2 moved as one body. The undoped stacks' and crystalline oxides' values were calculated beforehand in the DFT code, with the same PAW files. A threshold shift is the vacuum step of a blank, which is the same stack with a layer of HfO₂, less this stack's.", "check_against_measurements": "This method missed its check: for six elements, differences between mean shifts were 0.32 V off, where 0.25 was allowed and predicting no change gives 0.44. That supports a large change's direction, and not its size. The other quantities are unchecked. No measured shift was compared for Ag. No measured shift was compared for Ge.", "limits": "There is no silicon channel, gate metal or fixed charge, and the layer was put at the interface by hand. The potentials have no explicit long-range electrostatics. PET-MAD's energies favour large dipoles more than r²SCAN's do, so it probably exaggerates differences between layers. The slab's free faces can set its gap. The melt's height is fixed by an assumed volume for each oxide, which the added thickness mostly repeats.", "note": "This is one small glass. Its step scatters from glass to glass by 0.6 to 1.2 V, depending on the layer, so only the mean of many is a prediction. A state's shares are as the DFT code divides it among the atoms, and another division would give other shares.", "zero_of_the_shifts": "The blank only adds HfO₂ to HfO₂, which should shift nothing, yet its vacuum step lies 0.26 ± 0.05 V from that of the stack with no layer, for an unknown cause. So the zero of these shifts is unsure by about that much, and those from the blank were mostly more negative than the measured ones.", "threshold_shift_of_all_cells_V": {"mean": -0.768, "standard_error": 0.079, "cells": 123, "mean_from_the_stack_with_no_layer": -0.512}, "r2SCAN": {"vacuum_step_hafnia_less_silica_eV": -1.39, "slab_gap_eV": 2.531, "highest_filled_state_shares": {"O": 0.38, "Si": 0.01, "Hf": 0.01, "Ge": 0.01, "Ag": 0.59}, "lowest_empty_state_shares": {"O": 0.4, "Si": 0.03, "Hf": 0.03, "Ge": 0.04, "Ag": 0.5}, "threshold_shift_V": -0.218, "largest_force_left_eV_per_angstrom": 0.063, "dopants": {"Ag": {"effective_coordination_number": 2.86, "oxygen_bond_angstrom": 2.296, "share_of_its_oxygens_on_Si": 0.73, "share_of_its_oxygens_on_Hf": 0.36}, "Ge": {"effective_coordination_number": 4.32, "oxygen_bond_angstrom": 1.796, "share_of_its_oxygens_on_Si": 0.12, "share_of_its_oxygens_on_Hf": 0.81}}, "Si_O_Si_bridges": 45, "oxygens_on_one_Si": 6, "O_O_bonds": 0}, "structure_from_the_learned_potentials": {"cell_angstrom": [10.5, 10.5, 29.0], "elements": "O O O Si O Si O Si O O O Si Si O Si O Si O O Si O O O Si Si O O O Si Si O Si O Si O Si O Si O Si O O Si O Si O O O O Si O O O O O O O O O O Si O Si O Si O O O O O Si O Hf Hf O Hf O O O O O O Hf O Hf Hf O Hf O Hf O O O O O Hf Hf Hf O O Hf O Hf O O O O Hf Hf O O O Hf O O O Hf O O Hf O O O Hf O O O O O O Hf O Hf O O O Hf O O Hf O O Hf O Ge O Ag O O O Ge O Ag Ag Ge Ge O O O Ag O O", "tags": "111010011010001111101001000000111001010101100100101101010011110010001110222112122122121111221112111212121121212122121122212221212111212212121221111111111111111111", "positions_angstrom": [[2.64, 5.896, 10.318], [3.548, 1.546, 11.846], [4.858, 0.397, 10.097], [3.048, 6.274, 8.698], [5.721, 5.867, 10.01], [3.704, 4.766, 6.232], [3.866, 1.414, 7.743], [3.69, 0.042, 11.148], [9.83, 8.688, 12.749], [5.513, 8.206, 5.618], [6.162, 4.793, 12.279], [8.765, 9.824, 6.55], [5.03, 0.634, 8.56], [2.208, 0.648, 5.794], [0.089, 9.889, 11.985], [4.523, 9.469, 12.053], [5.654, 7.282, 9.239], [9.612, 0.638, 12.33], [8.581, 1.597, 10.055], [8.962, 6.721, 6.742], [3.912, 6.32, 12.763], [8.94, 5.704, 8.021], [10.147, 10.12, 5.706], [2.678, 5.642, 11.967], [7.987, 1.631, 8.537], [7.657, 6.452, 5.771], [0.04, 3.918, 9.178], [5.44, 9.821, 7.668], [5.764, 9.775, 6.061], [8.961, 4.293, 8.818], [2.545, 10.12, 10.086], [6.016, 8.812, 11.737], [0.735, 1.377, 9.171], [3.611, 1.467, 6.142], [2.461, 5.691, 5.629], [5.508, 6.093, 13.068], [8.666, 0.412, 7.74], [9.081, 1.962, 11.561], [1.766, 6.825, 7.876], [1.118, 10.322, 9.336], [6.324, 6.992, 7.815], [7.818, 4.356, 10.04], [3.648, 3.003, 11.057], [6.371, 1.542, 8.61], [6.106, 6.777, 6.21], [8.142, 7.28, 13.946], [8.414, 3.063, 7.888], [5.112, 5.533, 5.806], [1.574, 10.178, 12.606], [1.471, 6.856, 6.267], [6.228, 8.51, 10.131], [0.094, 9.609, 10.371], [4.819, 0.511, 5.466], [3.086, 4.032, 12.197], [8.879, 8.308, 7.146], [5.12, 3.369, 10.468], [3.632, 4.993, 7.853], [3.628, 3.132, 5.82], [1.314, 6.026, 12.789], [0.111, 2.718, 11.39], [8.375, 8.788, 13.499], [6.102, 7.37, 12.365], [1.202, 9.896, 6.212], [1.726, 8.403, 5.733], [6.308, 4.522, 10.678], [1.096, 9.805, 7.817], [4.09, 7.516, 8.896], [7.354, 10.024, 5.734], [8.011, 2.745, 12.383], [2.463, 3.044, 9.953], [0.864, 2.777, 9.938], [10.402, 6.494, 6.0], [4.195, 9.336, 23.1], [9.452, 9.331, 23.112], [5.342, 0.583, 23.534], [3.208, 9.294, 19.374], [1.79, 4.018, 19.828], [0.416, 2.331, 21.716], [9.83, 9.566, 17.475], [5.667, 5.834, 21.715], [5.338, 4.085, 23.529], [4.143, 6.588, 17.374], [4.191, 5.832, 23.1], [8.198, 2.331, 21.529], [5.852, 0.563, 18.405], [1.533, 0.583, 21.998], [6.795, 7.852, 16.21], [0.469, 7.64, 17.718], [2.321, 4.975, 15.026], [8.413, 5.88, 19.405], [0.418, 9.332, 21.717], [8.193, 5.834, 21.529], [1.796, 0.502, 19.896], [10.082, 5.619, 18.07], [7.102, 4.021, 19.74], [1.528, 7.581, 21.994], [6.12, 3.833, 17.75], [3.348, 2.374, 19.3], [7.093, 7.677, 19.79], [2.902, 0.587, 23.473], [0.738, 0.649, 18.22], [0.095, 7.577, 23.527], [3.244, 5.937, 19.401], [5.337, 7.583, 23.531], [2.18, 1.951, 17.791], [7.117, 0.546, 19.964], [8.156, 0.583, 23.491], [5.826, 7.67, 18.033], [4.192, 2.332, 23.102], [4.329, 0.572, 19.764], [2.941, 5.829, 21.511], [9.612, 7.679, 19.371], [1.529, 4.081, 21.995], [2.946, 9.343, 21.512], [9.58, 4.154, 19.94], [5.673, 9.336, 21.721], [8.552, 2.384, 19.464], [4.53, 4.125, 16.373], [2.898, 4.084, 23.468], [9.45, 2.328, 23.112], [0.413, 5.83, 21.712], [1.216, 7.333, 15.698], [8.152, 7.583, 23.486], [6.783, 4.083, 22.011], [0.095, 4.08, 23.53], [4.728, 9.42, 17.892], [2.945, 2.33, 21.511], [2.004, 5.373, 17.748], [2.899, 7.585, 23.463], [9.662, 0.602, 19.59], [8.581, 9.39, 19.492], [6.963, 5.861, 17.936], [9.447, 5.829, 23.111], [1.794, 9.338, 17.874], [8.152, 4.082, 23.485], [8.202, 9.34, 21.53], [7.841, 6.07, 15.507], [0.099, 0.58, 23.532], [1.793, 7.492, 19.677], [6.787, 0.584, 22.015], [4.401, 7.577, 19.669], [5.672, 2.333, 21.722], [6.782, 7.584, 22.012], [7.322, 2.1, 17.91], [8.318, 8.914, 16.419], [7.36, 4.143, 16.14], [1.489, 1.988, 13.201], [9.171, 7.363, 16.615], [7.267, 9.526, 12.498], [4.354, 4.258, 19.193], [3.276, 5.3, 16.459], [9.807, 5.294, 14.88], [7.796, 3.202, 14.35], [1.652, 8.946, 14.356], [0.868, 5.942, 14.567], [0.418, 4.179, 18.677], [8.502, 9.729, 14.878], [5.912, 5.861, 14.587], [4.855, 2.164, 17.89], [4.994, 3.532, 14.26], [7.336, 9.569, 17.85], [10.233, 2.619, 18.096]]}, "structure_after_r2SCAN": {"cell_angstrom": [10.5, 10.5, 29.0], "elements": "O O O Si O Si O Si O O O Si Si O Si O Si O O Si O O O Si Si O O O Si Si O Si O Si O Si O Si O Si O O Si O Si O O O O Si O O O O O O O O O O Si O Si O Si O O O O O Si O Hf Hf O Hf O O O O O O Hf O Hf Hf O Hf O Hf O O O O O Hf Hf Hf O O Hf O Hf O O O O Hf Hf O O O Hf O O O Hf O O Hf O O O Hf O O O O O O Hf O Hf O O O Hf O O Hf O O Hf O Ge O Ag O O O Ge O Ag Ag Ge Ge O O O Ag O O", "tags": "111010011010001111101001000000111001010101100100101101010011110010001110222112122122121111221112111212121121212122121122212221212111212212121221111111111111111111", "positions_angstrom": [[2.631, 5.879, 10.289], [3.528, 1.513, 11.814], [4.872, 0.368, 10.091], [3.048, 6.274, 8.698], [5.683, 5.814, 9.972], [3.704, 4.766, 6.232], [3.866, 1.414, 7.743], [3.7, 0.008, 11.136], [9.87, 8.554, 12.671], [5.513, 8.206, 5.618], [6.119, 4.725, 12.22], [8.765, 9.824, 6.55], [5.03, 0.634, 8.56], [2.208, 0.648, 5.794], [0.135, 9.794, 11.979], [4.535, 9.446, 12.047], [5.643, 7.241, 9.231], [9.674, 0.559, 12.322], [8.62, 1.543, 10.027], [8.962, 6.721, 6.742], [3.841, 6.233, 12.781], [8.94, 5.704, 8.021], [10.147, 10.12, 5.706], [2.649, 5.567, 11.915], [7.987, 1.631, 8.537], [7.657, 6.452, 5.771], [0.04, 3.918, 9.178], [5.44, 9.821, 7.668], [5.764, 9.775, 6.061], [8.961, 4.293, 8.818], [2.559, 10.103, 10.067], [5.999, 8.731, 11.732], [0.722, 1.352, 9.162], [3.611, 1.467, 6.142], [2.461, 5.691, 5.629], [5.44, 5.983, 13.049], [8.666, 0.412, 7.74], [9.133, 1.865, 11.528], [1.766, 6.825, 7.876], [1.125, 10.303, 9.333], [6.324, 6.992, 7.815], [7.808, 4.334, 10.027], [3.634, 2.954, 10.994], [6.371, 1.542, 8.61], [6.106, 6.777, 6.21], [8.157, 7.066, 13.804], [8.414, 3.063, 7.888], [5.112, 5.533, 5.806], [1.611, 10.06, 12.62], [1.471, 6.856, 6.267], [6.229, 8.44, 10.138], [0.125, 9.558, 10.359], [4.819, 0.511, 5.466], [3.074, 3.978, 12.118], [8.879, 8.308, 7.146], [5.108, 3.307, 10.406], [3.632, 4.993, 7.853], [3.628, 3.132, 5.82], [1.252, 5.913, 12.69], [0.135, 2.66, 11.382], [8.4, 8.58, 13.38], [5.998, 7.311, 12.412], [1.202, 9.896, 6.212], [1.726, 8.403, 5.733], [6.283, 4.469, 10.623], [1.096, 9.805, 7.817], [4.09, 7.516, 8.896], [7.354, 10.024, 5.734], [7.993, 2.604, 12.299], [2.458, 3.007, 9.888], [0.859, 2.755, 9.916], [10.402, 6.494, 6.0], [4.179, 8.986, 22.85], [9.436, 8.981, 22.862], [5.325, 0.233, 23.284], [3.208, 8.937, 19.123], [1.764, 3.665, 19.619], [0.399, 1.981, 21.466], [9.841, 9.248, 17.286], [5.651, 5.485, 21.465], [5.322, 3.735, 23.28], [4.027, 6.138, 17.15], [4.175, 5.482, 22.85], [8.181, 1.981, 21.28], [5.832, 0.217, 18.166], [1.516, 0.233, 21.748], [6.735, 7.591, 16.041], [0.427, 7.391, 17.533], [2.214, 4.563, 14.794], [8.435, 5.574, 19.154], [0.402, 8.982, 21.467], [8.177, 5.484, 21.279], [1.794, 0.185, 19.653], [10.134, 5.354, 17.849], [7.099, 3.692, 19.499], [1.511, 7.231, 21.744], [6.117, 3.475, 17.535], [3.331, 2.008, 19.064], [7.046, 7.357, 19.526], [2.885, 0.237, 23.223], [0.729, 0.333, 17.988], [0.078, 7.227, 23.278], [3.18, 5.516, 19.14], [5.321, 7.233, 23.281], [2.193, 1.593, 17.533], [7.088, 0.201, 19.731], [8.14, 0.233, 23.241], [5.737, 7.247, 17.818], [4.176, 1.982, 22.852], [4.314, 0.207, 19.524], [2.924, 5.479, 21.261], [9.577, 7.378, 19.198], [1.513, 3.731, 21.745], [2.93, 8.994, 21.263], [9.584, 3.842, 19.64], [5.656, 8.986, 21.471], [8.566, 2.081, 19.217], [4.562, 3.714, 16.07], [2.882, 3.734, 23.219], [9.433, 1.978, 22.862], [0.396, 5.48, 21.462], [1.202, 6.975, 15.576], [8.136, 7.233, 23.236], [6.767, 3.733, 21.762], [0.078, 3.73, 23.28], [4.727, 9.042, 17.676], [2.929, 1.98, 21.262], [2.013, 4.716, 17.49], [2.882, 7.235, 23.213], [9.655, 0.302, 19.365], [8.558, 9.101, 19.261], [6.948, 5.535, 17.696], [9.431, 5.479, 22.861], [1.81, 9.037, 17.633], [8.135, 3.732, 23.236], [8.185, 8.99, 21.28], [7.807, 5.796, 15.354], [0.083, 0.23, 23.283], [1.75, 7.107, 19.352], [6.771, 0.234, 21.765], [4.339, 7.178, 19.422], [5.656, 1.983, 21.472], [6.766, 7.234, 21.762], [7.313, 1.767, 17.69], [8.26, 8.627, 16.239], [7.423, 3.85, 16.007], [1.525, 1.902, 13.261], [9.102, 7.079, 16.466], [7.317, 9.382, 12.414], [4.359, 3.894, 18.984], [3.25, 4.808, 16.188], [9.74, 4.995, 14.7], [7.93, 2.913, 14.271], [1.746, 8.636, 14.253], [0.807, 5.639, 14.428], [0.457, 3.86, 18.364], [8.478, 9.51, 14.759], [5.861, 5.651, 14.541], [4.841, 1.821, 17.673], [5.235, 3.159, 13.995], [7.364, 9.356, 17.616], [10.246, 2.299, 17.821]]}, "run_times": ["melt and quench of 2 cells with the learned potential PET-MAD, 64 runs (162 atoms): 2,078 to 6,622 s each on 4 vCPUs (AMD EPYC, Intel Xeon).", "r²SCAN relaxation, 127 runs (162 atoms): 109 to 910 s each on 16 vCPUs (AMD EPYC, Intel Xeon).", "HSE06 single point, 3 runs (162 atoms): 580 to 706 s each on 16 vCPUs (AMD EPYC)."]}